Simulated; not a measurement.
{"formula": "CuZn2AlTe4", "space_group": "I-42m", "property": "point defect", "of": {"defect": "N on Te's site"}, "method": {"name": "r²SCAN+rVV10 supercell at one k-point, searched from several starting structures in PBEsol, corrected for its size, and set against HSE06's band edges", "program": "VASP 6.6.1, with our DFT code for the band edges and the permittivity, and pydefect 0.10.1 for the correction", "known_error": "Twenty-four acceptors' levels were 0.26 eV from measured ones on average, and mostly too deep; formation energies were 0.5 eV off for Schottky and Frenkel pairs, nearly all in halides, and a like calculation of neutral oxygen vacancies was 0.8 eV off."}, "notes": ["Charges from +1 to −1 were calculated, in a supercell of 48 atoms whose images lie 11.3 Å apart. There, at one mean-value k-point, away from Γ, VASP relaxed seven defect structures with PBEsol, and then, with r²SCAN+rVV10, the best at each charge that the defect held. A relaxation stops, often at its first step in the second functional, once it is predicted to gain under 4 meV more in the first or 8 meV in the second, and that gain is counted. One that runs out of steps may have up to 50 meV left. The size correction (after Kumagai and Oba) uses a static permittivity of 10.2 to 10.3 by axis.", "N₂ is taken as no richer than at 1000 K and 1 bar, and all else is at 0 K.", "Only the nearest neighbours are listed, so longer bonds may be left out.", "The remaining notes are on the crystal's structure and ground state.", "r²SCAN+rVV10 puts Cu's and Ag's filled d levels too high, so such a compound's gap is typically 0.6 to 1.1 eV too narrow, and can close.", "With spin–orbit coupling a gap in r²SCAN+rVV10 is usually too narrow, so it needn't be nearer the real one than the gap without."], "caution": "Some of these results are doubtful; see the notes after them.", "values": {"host_band_gap_eV": 2.26, "stable_charges": [0, -1], "transition_levels": [{"charges": "0/-1", "above_valence_band_eV": 0.05, "below_conduction_band_eV": 2.2, "kind": "shallow acceptor"}], "formation_energy_with_fermi_level_at_valence_band_top_eV": {"0": 3.91, "-1": 3.96}, "formation_energy_with_fermi_level_in_mid_gap_eV": 2.83, "growth_for_these_energies": {"favours_the_defect": "most", "chemical_potentials_from_elements_at_0_K_eV": {"N": -1.9, "Te": 0.0}, "in_equilibrium_with": ["solid ZnTe from the Materials Project", "solid AlN from the Materials Project", "solid CuTe from the Materials Project"]}}, "structure": {"cell": {"a": 6.049, "c": 12.053}, "sites": [["Cu", "2a", 0, 0, 0], ["Zn", "4d", 0, 0.5, 0.25], ["Al", "2b", 0, 0, 0.5], ["Te", "8i", 0.2457, 0.2457, 0.1226]], "relaxed_in": "r²SCAN+rVV10", "starting_structure": "a calculated one from the Alexandria database"}, "ground_state": {"method": "r²SCAN+rVV10", "program": "our DFT code", "energy_above_hull_meV_per_atom": 0, "magnetic_order": "none"}, "notes_on_the_results": {"notes": ["Aligned by the mean electrostatic potential, HSE06's valence-band top lies 0.41 eV below r²SCAN+rVV10's, and its conduction-band bottom 0.15 eV above r²SCAN+rVV10's, whose gap is 1.70 eV with the supercell's settings. These values leave out spin–orbit coupling, which narrows the ground state's gap by 0.18 eV. Unless it is said below, a deep level stays put while those edges move, so its depth changes by that edge's shift.", "The level (0/−1) is shallow: no deeper state of its hole was found by a search that began in PBEsol, and a hydrogen-like model with a calculated band mass of 0.42 free-electron masses binds it by roughly 0.054 eV.", "At a charge of −1, it has 1 Al at 1.85 Å, 1 Cu at 1.99 Å and 2 Zn at 1.99 Å, where Te had 1 Cu at 2.57 Å, 2 Zn at 2.63 Å and 1 Al at 2.63 Å, and one Cu atom has moved 0.8 Å towards the defect's site.", "With the Fermi level at the valence-band top, the formation energy is 5.54 eV at a charge of +1. By these runs that charge is never stable, and in a larger cell the defect may not keep it."]}, "run_times": {"this_property": ["Our DFT code, r²SCAN single point, 2 runs (8 atoms): 7 s (75 k-points) and 10 s (200 k-points) on 4 vCPUs (AMD EPYC).", "Our DFT code, r²SCAN single point with band energies, 3 runs (8 atoms, 75 k-points): from 7 s (bands at 13 k-points) to 11 s (bands at 49 k-points) on 4 vCPUs (AMD EPYC), summing to 27 s.", "Our DFT code, HSE06 single point with band energies (8 atoms, 75 k-points, bands at 4 k-points): 73 s on 16 vCPUs (AMD EPYC).", "Our DFT code, r²SCAN DFPT Γ-point phonons, permittivity and Born charges with their ground state (8 atoms, 75 k-points, 7×7×7 k-mesh for the density and further k-points of its own for the field's response): 34 s on 16 vCPUs (AMD EPYC).", "pydefect, finite-size charge corrections, 6 runs: 2 to 3 s each on 4 vCPUs (AMD EPYC), summing to 17 s.", "Its runs, timed or not, include those on the perfect crystal, and any on an element, but not those behind its hull of competing phases."]}}